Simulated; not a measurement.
{"formula": "ZnSnAsP", "space_group": "I2_12_12_1", "property": "orbital make-up of the electronic states", "method": {"name": "r²SCAN, with Löwdin's projections of the states", "program": "our DFT code", "known_error": "In our tests on 61 crystals, our DFT code and VASP agreed within 0.05 eV on a centre and 1 point on a share nine times in ten, but another choice of orbitals often changes a share by 10 to 60% of itself, and typically moves a centre by 0.1 eV, or by 0.3 for an early metal's d and 0.7 for a metal's p."}, "notes": ["Our DFT code projects the states on free atoms' orbitals, made orthogonal by Löwdin's method, and our own script averages over energy, so counts and shares are approximate.", "A shell's centre is the mean energy of the middle 80% of its filled states, over all its element's atoms, and its marks are the means around their 10% and 90% points. Its count includes its share of the bonds, so a formally empty shell has one too.", "In our tests against measurement (in arXiv:1505.05245 and arXiv:2007.11150), r²SCAN put the d states of Zn and Cd 1.6 to 3.2 eV too high.", "Energies are from the valence-band top, and states are counted down to −17 eV. A shell may have gaps between its marks, so its centre is a mean and needn't be a level. Weight in a distant band can pull a mark far out, and the centre too.", "The shares of the highest filled and the lowest empty state are means over any states that are degenerate with them. Those within 0.3 eV can differ, since a flatter band nearby can outweigh that state.", "The rest of the states lies in shells that aren't named, such as most elements' outer s, or in no orbital, as between the atoms. At the lowest empty state it is so large that the named shells are a poor description. Most metals' empty p shells aren't projected on, so their neighbours' counts and shares take in part of that weight.", "These states are calculated without spin–orbit coupling, which would split Sn 5p."], "caution": "Some of these results are doubtful; see the notes after them.", "values": {"filled_shells": {"Zn 3d": {"electrons_per_atom": 10.0, "centre_eV": -6.96, "lower_mark_eV": -7.3, "upper_mark_eV": -6.5}, "Sn 5s": {"electrons_per_atom": 1.3, "centre_eV": -8.25, "lower_mark_eV": -12.2, "upper_mark_eV": -5.0}, "Sn 5p": {"electrons_per_atom": 2.2, "centre_eV": null, "lower_mark_eV": null, "upper_mark_eV": -1.7}, "As 4s": {"electrons_per_atom": 1.7, "centre_eV": -10.84, "lower_mark_eV": -12.2, "upper_mark_eV": -5.0}, "As 4p": {"electrons_per_atom": 4.0, "centre_eV": -2.78, "lower_mark_eV": -6.4, "upper_mark_eV": -0.9}, "P 3p": {"electrons_per_atom": 4.1, "centre_eV": -3.05, "lower_mark_eV": -6.6, "upper_mark_eV": -1.1}}, "shares_within_0.3_eV_of_the_valence_band_top_percent": {"As 4p": 48, "P 3p": 39, "Sn 5p": 4, "Zn 3d": 3, "As 4s": 1, "the rest": 5}, "shares_within_0.3_eV_of_the_conduction_band_bottom_percent": {"Sn 5s": 25, "P 3p": 13, "As 4p": 13, "As 4s": 11, "Sn 5p": 1, "the rest": 37}, "shares_of_the_highest_filled_state_percent": {"As 4p": 57, "P 3p": 32, "Zn 3d": 3, "Sn 5p": 2, "the rest": 5}, "shares_of_the_lowest_empty_state_percent": {"Sn 5s": 28, "As 4s": 14, "As 4p": 9, "P 3p": 7, "the rest": 43}}, "structure": {"cell": {"a": 5.738, "b": 5.765, "c": 11.557}, "sites": [["Zn", "4c", 0, 0.25, 0.1164], ["Sn", "4c", 0, 0.25, 0.6237], ["As", "4a", 0.7791, 0, 0.25], ["P", "4b", 0.25, 0.0168, 0]], "relaxed_in": "r²SCAN", "starting_structure": "a calculated one, made by putting other elements into a structure from the Materials Project or the Crystallography Open Database and relaxing it with the learned potential PET-OMat"}, "ground_state": {"method": "r²SCAN", "program": "our DFT code", "energy_above_hull_meV_per_atom": 5, "magnetic_order": "none"}, "notes_on_the_results": {"notes": ["Part of Sn 5p lies far down, among the s bands, which pull its lower mark down to −11.2 eV, and can pull its centre too, which comes out at −4.67 eV, so neither is given as a value.", "At the conduction-band bottom the band is so light that few k-points lie near it, so the shares within 0.3 eV of it may be off by 10 points.", "The remaining notes are on the crystal's structure and ground state.", "At its size, the gap in r²SCAN is typically 20 to 40% too narrow, by our tests, and can be under half the real one."]}, "run_times": {"this_property": ["Our DFT code, r²SCAN single point with density of states (8 atoms, 6×6×6 k-mesh, 11×11×11 k-mesh for the density of states): 19 s on 16 vCPUs (AMD EPYC)."]}}